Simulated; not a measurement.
{"formula": "LiAc3V2O9", "space_group": "C2", "property": "orbital make-up of the electronic states", "method": {"name": "r²SCAN+U (U = 1 eV on V), with Löwdin's projections of the states", "program": "our DFT code", "known_error": "In our tests on eleven compounds of Cr to Ni, VASP's U, which acts on other orbitals than our DFT code's, gave the d states 1 to 9 points more of the valence edge, in one made the lowest empty state another band's, and moved the d states' centre up by up to 0.4 eV and the anion's p down by up to 0.6 in the five where those were compared, while another choice of orbitals often changes a share by 10 to 60% of itself."}, "notes": ["Our DFT code projects the states on free atoms' orbitals, made orthogonal by Löwdin's method, and our own script averages over energy, so counts and shares are approximate.", "A shell's centre is the mean energy of the middle 80% of its filled states, over all its element's atoms, and its marks are the means around their 10% and 90% points. Its count includes its share of the bonds, so a formally empty shell has one too.", "What a shell has below the lowest energy that is counted, as in the 2s bands of N, O and F, is left out, so its count can be short.", "Energies are from the valence-band top, and states are counted down to −12 eV. A shell may have gaps between its marks, so its centre is a mean and needn't be a level. Weight in a distant band can pull a mark far out, and the centre too.", "The U lowers the filled states of the shell that it acts on and raises the empty ones, so these figures depend on its size.", "The shares of the highest filled and the lowest empty state are means over any states that are degenerate with them. Those within 0.3 eV can differ, since a flatter band nearby can outweigh that state.", "The rest of the states lies in shells that aren't named, such as most elements' outer s, or in no orbital, as between the atoms. Most metals' empty p shells aren't projected on, so their neighbours' counts and shares take in part of that weight.", "The d shell of Ac is wide enough to take in part of the neighbours' states, so its weight in the filled states can be too high.", "The f shell of Ac is empty in the free atom, so its count is mixed in from other states, and its weight in the filled states depends much on the projection.", "The values leave out spin–orbit coupling.", "The remaining notes are on the crystal's structure and ground state.", "r²SCAN+U can choose the wrong magnetic order, or give one to a crystal that really has none.", "A U can give moments to a compound with one d electron that really has none, as it does the metal SrVO₃, and VO₂, whose ions really pair.", "With a U, an order of the d orbitals can distort a crystal far more than it really does."], "caution": "The crystal's structure or ground state is in some doubt; see the notes after the results.", "structure": {"cell": {"a": 9.726, "b": 5.525, "c": 6.837, "beta": 91.28}, "sites": [["Li", "2a", 0, 0, 0], ["Ac", "2b", 0, 0.0056, 0.5], ["Ac", "4c", 0.1672, 0.4982, 0.8419], ["V", "4c", 0.1655, 0.5027, 0.3259], ["O", "2b", 0, 0.5077, 0.5], ["O", "4c", 0.0841, 0.7306, 0.1747], ["O", "4c", 0.0891, 0.2461, 0.1806], ["O", "4c", 0.1735, 0.9921, 0.8261], ["O", "4c", 0.2497, 0.2848, 0.5136]], "relaxed_in": "r²SCAN+U (U = 1 eV on V)", "starting_structure": "a calculated one from the Alexandria database"}, "values": {"filled_shells": {"Ac 6d": {"electrons_per_atom": 1.0, "centre_eV": -4.22, "lower_mark_eV": -5.7, "upper_mark_eV": -2.4}, "Ac 5f": {"electrons_per_atom": 0.4, "centre_eV": -3.67, "lower_mark_eV": -5.6, "upper_mark_eV": -2.2}, "V 3d": {"electrons_per_atom": 2.9, "centre_eV": -3.83, "lower_mark_eV": -5.8, "upper_mark_eV": -0.2}, "O 2p": {"electrons_per_atom": 4.8, "centre_eV": -3.64, "lower_mark_eV": -5.5, "upper_mark_eV": -2.1}}, "shares_within_0.3_eV_of_the_valence_band_top_percent": {"V 3d": 67, "O 2p": 27, "Ac 6d": 4, "Ac 5f": 1, "the rest": 2}, "shares_within_0.3_eV_of_the_conduction_band_bottom_percent": {"V 3d": 77, "O 2p": 16, "Ac 6d": 4, "Ac 5f": 1, "the rest": 2}, "shares_of_the_highest_filled_state_percent": {"V 3d": 64, "O 2p": 31, "Ac 6d": 2, "Ac 5f": 2, "the rest": 2}, "shares_of_the_lowest_empty_state_percent": {"V 3d": 79, "O 2p": 13, "Ac 6d": 4, "Ac 5f": 2, "the rest": 2}}, "ground_state": {"method": "r²SCAN+U", "program": "our DFT code", "energy_above_hull_meV_per_atom": 0, "magnetic_order": "antiferromagnetic"}, "notes_on_the_results": {"notes": ["The remaining notes are on the crystal's structure and ground state.", "The crystal's relaxation began in space group P-3m1 with 15 atoms in the primitive cell, and didn't keep that symmetry.", "The electrons with a U may settle in several states, and this is the lowest that a search found in this cell."]}, "run_times": {"this_property": ["Our DFT code, r²SCAN+U single point with density of states (30 atoms, 90 k-points, 480-point k-mesh for the density of states, spin-polarised): 18 min on 16 vCPUs (Intel Xeon)."]}}